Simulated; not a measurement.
{"formula": "HgTcBr4", "space_group": "P-1", "property": "one free layer's structure and bands, and the energy to peel it off the crystal", "method": {"name": "r²SCAN+rVV10, with HSE06 for the gap that is marked so", "program": "dft", "known_error": "In our tests its exfoliation energies lay within the wide scatter of measurements for three crystals and 35% under the one measurement for a fourth, the gaps of 11 monolayers were on average a fifth narrower than tunnelling spectra give on a substrate (which itself narrows them), and the ionisation energies of three dichalcogenides were within 0.15 eV of the usual values on a substrate, so that with the narrow gaps their affinities came out 0.4 to 0.6 eV too large, while wide-gap BN's ionisation energy was 1.5 eV too small. Those tests were all without HSE06."}, "notes": ["Here k is in the reciprocal vectors of the layer's cell.", "The layer's other figures leave out spin–orbit coupling.", "The shortest contact between the crystal's layers is Br–Br.", "The layer was relaxed with about 14 Å of vacuum between its images, keeping its symmetry, and wasn't tested for distortions or unstable vibrations. Its cell is converged to about 0.3% by its stress, with any steps made between relaxations in fixed cells.", "The space group and the ground state are the bulk crystal's, as are the sizes of the errors in the later notes, though their warnings about the method hold for the layer too."], "caution": "Some of these results are doubtful; see the notes after them.", "structure": {"free_layer": {"layer_group_in_its_standard_setting": "p-1", "cell": {"a": 7.287, "b": 7.702, "gamma": 108.32}, "columns": ["element", "x", "y", "height_Å"], "atoms": [["Hg", 0.7169, 0.9178, -0.548], ["Hg", 0.2831, 0.0822, 0.548], ["Tc", 0.85, 0.4619, -0.239], ["Tc", 0.15, 0.5381, 0.239], ["Br", 0.8245, 0.6692, -2.103], ["Br", 0.7954, 0.2232, -2.023], ["Br", 0.3054, 0.8007, -1.334], ["Br", 0.2869, 0.3473, -1.237], ["Br", 0.7131, 0.6527, 1.237], ["Br", 0.6946, 0.1993, 1.334], ["Br", 0.2046, 0.7768, 2.023], ["Br", 0.1755, 0.3308, 2.103]], "relaxed_in": "r²SCAN+rVV10"}, "bulk_crystal": {"cell": {"a": 7.233, "b": 7.708, "c": 8.069, "alpha": 116.97, "beta": 99.37, "gamma": 107.17}, "sites": [["Hg", "2i", 0.1862, 0.3741, 0.4239], ["Tc", "2i", 0.337, 0.9416, 0.4663], ["Br", "2i", 0.1969, 0.5534, 0.2065], ["Br", "2i", 0.205, -0.0118, 0.1897], ["Br", "2i", 0.273, 0.8187, 0.702], ["Br", "2i", 0.2738, 0.2578, 0.6862]], "relaxed_in": "r²SCAN+rVV10", "starting_structure": "a calculated one from the Alexandria database"}}, "values": {"exfoliation_energy_meV_per_Å2": 11.3, "exfoliation_energy_meV_per_atom": 50, "exfoliation_energy_from_a_better_stacking_meV_per_Å2": 13.6, "layer_band_gap_eV": 0.95, "layer_gap_is_direct": false, "layer_least_direct_gap_eV": 1.37, "layer_valence_top_at": "k = (0.5, −0.5)", "layer_conduction_bottom_at": "Γ", "layer_band_gap_hse06_eV": 1.73, "layer_band_gap_with_spin_orbit_eV": 0.96, "layer_ionisation_energy_eV": 5.43, "layer_electron_affinity_eV": 4.48, "layer_magnetic_order": "none", "layer_thickness_between_outermost_nuclei_Å": 4.21, "layer_strain_when_freed_percent": {"least": -1.1, "greatest": 1.2}, "layer_spacing_in_the_crystal_Å": 6.74, "shortest_contact_between_layers_Å": 3.6}, "ground_state": {"method": "r²SCAN+rVV10", "program": "dft", "energy_above_hull_meV_per_atom": 25, "magnetic_order": "none"}, "notes_on_the_results": {"notes": ["By an estimate from runs of rigid layers, the crystal would gain 2.3 meV/Å² by sliding its layers to another stacking.", "Where the edges lie is less sure than the gap, since other valleys may come close.", "In HSE06, by the DFT code, at the same positions and without spin–orbit coupling, the layer's gap is 1.73 eV, indirect by 0.56 eV. The crystal's gap in HSE06 is 1.53 eV.", "In the DFT code's r²SCAN+rVV10, the layer's gap is 0.96 eV with spin–orbit coupling and 0.95 eV without.", "The remaining notes are on the crystal's structure and ground state.", "At its size, the gap in r²SCAN+rVV10 is typically 20 to 40% too narrow, by our tests, and can be under half the real one."]}, "run_times": {"this_property": ["r²SCAN+rVV10 single point, 16 runs (12 atoms): from 6 s to 17 s (both of those: 120 k-points) on 16 vCPUs, summing to 2.5 min.", "r²SCAN+rVV10 single point (12 atoms, 16 k-points, cell with vacuum): 26 s on 4 vCPUs (Intel Xeon).", "r²SCAN+rVV10 relaxation in a fixed cell, 6 runs (12 atoms, 20 k-points, cell with vacuum): from 9 s (7 steps) to 24 s (5 steps) on 16 vCPUs, summing to 95 s.", "r²SCAN+rVV10 single point with band energies, 6 runs (12 atoms, 20 k-points, cell with vacuum): from 12 s (bands at 102 k-points) to 26 s (bands at 58 k-points) on 16 vCPUs, summing to 1.9 min.", "HSE06 single point with band energies, 2 runs (12 atoms): 14 s (48 k-points, bands at 3 k-points) and 25 s (9 k-points, bands at 2 k-points, cell with vacuum) on 32 vCPUs.", "r²SCAN+rVV10+SOC single point with band energies (12 atoms, 16 k-points, bands at 13 k-points, cell with vacuum): 48 s on 16 vCPUs (Intel Xeon).", "Together these used 2.2 vCPU-hours."]}}